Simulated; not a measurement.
{"formula": "NaSmMgCl6", "space_group": "P-31c", "property": "band gap", "method": {"name": "HSE06, without phonons or spin–orbit coupling", "program": "our DFT code"}, "notes": ["HSE06's band edges were sought on its k-mesh, at points where the ground state's bands lie at or near their edges, and where its own levels pointed to a narrower gap. So a place that symmetry doesn't fix is usually taken from those bands, and is only rough.", "Real 4f levels can lie within the gap, and absorb light below it.", "Coordinates of k are in the reciprocal axes of the conventional cell.", "The remaining notes are on the crystal's structure and ground state.", "Sm is calculated as trivalent, with its 4f electrons held in the core, so their moment and levels are left out. Its PAW file is pslibrary's, regenerated with an added f projector that was set by agreement with VASP.", "Sm's empty 4f level may really lie below the conduction band, and narrow the gap."], "structure": {"cell": {"a": 6.662, "c": 11.982}, "sites": [["Na", "2b", 0, 0, 0], ["Sm", "2c", "1/3", "2/3", 0.25], ["Mg", "2d", "2/3", "1/3", 0.25], ["Cl", "12i", 0.0225, 0.3625, 0.6294]], "relaxed_in": "r²SCAN+rVV10", "starting_structure": "a calculated one from the Alexandria database"}, "values": {"band_gap_eV": 6.16, "gap_type": "indirect", "valence_top_at": "Γ", "conduction_bottom_at": "near k = (0.67, −0.33, 0.25)", "least_direct_gap_eV": 6.24, "least_direct_gap_at": "Γ"}, "ground_state": {"method": "r²SCAN+rVV10", "program": "our DFT code", "energy_above_hull_meV_per_atom": 37, "band_gap_eV": 5.27, "magnetic_order_without_4f_moments": "none"}, "notes_on_the_results": {"on_the_method": {"known_error": "In our tests on 19 halides to which it gave over 6 eV, HSE06 was 2 eV narrower than the measured gap on average."}}, "run_times": {"this_property": ["Our DFT code, HSE06 single point with band energies (18 atoms, 18 k-points, bands at 5 k-points): 2.5 min on 16 vCPUs (Intel Xeon)."]}}